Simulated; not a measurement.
{"formula": "TlAlF4", "space_group": "C2/c", "property": "dielectric response", "method": {"name": "r²SCAN perturbation theory, at 0 K", "program": "dft", "known_error": "In our tests against measurements, in r²SCAN, electronic permittivities of main-group and closed-shell compounds were typically 4% too high (65 crystals)."}, "notes": ["The indices and the reflectance, at normal incidence, hold well below the gap and above the vibrations, and the polarisability is by Clausius and Mossotti's relation. A single permittivity is a mean over directions, and the single index and the reflectance follow from the mean electronic permittivity. The principal indices are listed lowest first, and the birefringence is their spread.", "Tensors have x along a and y in the plane of a and b, and a Born tensor is that of the atom at its site's listed position, with a row for each direction of the field. An element's sites are numbered in the structure's order.", "The listed frequencies are harmonic, at Γ and transverse, with each degenerate set given once. Stability away from Γ wasn't calculated.", "The values leave out spin–orbit coupling.", "The remaining notes are on the crystal's structure and ground state.", "Without spin–orbit coupling, the gap in r²SCAN of a halide of Tl or Pb is typically about 10% too narrow.", "With spin–orbit coupling a gap in r²SCAN is usually too narrow, so it needn't be nearer the real one than the gap without."], "caution": "Some of these results are doubtful; see the notes after them.", "structure": {"cell": {"a": 13.588, "b": 5.071, "c": 5.097, "beta": 111.46}, "sites": [["Tl", "4e", 0, 0.2383, 0.25], ["Al", "4c", 0.25, 0.25, 0], ["F", "8f", 0.1126, 0.3133, 0.8568], ["F", "8f", 0.2291, 0.0375, 0.2662]], "relaxed_in": "r²SCAN", "starting_structure": "a calculated one from the Materials Project"}, "values": {"static_permittivity": null, "electronic_permittivity": 2.77, "ionic_permittivity": null, "refractive_index": 1.66, "principal_refractive_indices": [1.59, 1.699, 1.7], "birefringence": 0.11, "reflectance_below_the_gap": 0.062, "electronic_polarisability_Å3_per_formula_unit": 7.23, "static_permittivity_tensor": null, "electronic_permittivity_tensor": [[2.58, 0, -0.13], [0, 2.89, 0], [-0.13, 0, 2.84]], "born_charges_e": [{"site": "Tl", "mean": 1.76, "tensor": [[1.54, 0, -0.12], [0, 2.0, 0], [-0.13, 0, 1.74]]}, {"site": "Al", "mean": 3.14, "tensor": [[3.39, 0.06, 0.16], [-0.01, 2.98, -0.06], [0.18, 0.06, 3.03]]}, {"site": "F1", "mean": -1.32, "tensor": [[-1.4, 0.16, -0.1], [0.19, -1.31, 0.08], [-0.1, 0.05, -1.24]]}, {"site": "F2", "mean": -1.13, "tensor": [[-1.06, -0.13, 0.08], [-0.13, -1.19, 0.41], [0.07, 0.4, -1.14]]}], "infrared_active_frequencies_cm-1": [32, 62, 82, 195, 204, 224, 242, 267, 293, 324, 329, 395, 523, 528, 575, 586, 649, 660], "permittivity_that_each_adds": null, "other_optical_frequencies_cm-1": [24, 59, 59, 69, 81, 121, 221, 230, 335, 343, 353, 409, 442, 522, 637], "highest_polar_longitudinal_frequency_cm-1": 767}, "ground_state": {"method": "r²SCAN", "program": "dft", "energy_above_hull_meV_per_atom": 0, "magnetic_order": "none"}, "notes_on_the_results": {"notes": ["The static permittivity is too unsure to count as a result. It rests on a polar vibration so soft, at 32 cm⁻¹, that a small error in the forces would change it by more than a fifth. As calculated, the static permittivity would be 14.0 along b, and from 9.22 to 35.5 in the plane of a and c, with a mean of 19.6. The polar vibrations' mean frequency, weighted by what each adds and taken over inverse squares, is only roughly 39 cm⁻¹.", "The lowest optical vibration's kinetic energy is 99% Tl, and the highest one's 57% Al and 43% F.", "The structure's symmetry forbids piezoelectricity."]}, "run_times": {"this_property": ["r²SCAN DFPT Γ-point phonons, permittivity and Born charges with their ground state (12 atoms, 60 k-points, further k-points of its own for the field's response): 19 s on 16 vCPUs (AMD EPYC)."]}}